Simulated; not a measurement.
{"formula": "NiF3", "space_group": "C2", "property": "electric field gradients and quadrupole couplings", "method": {"name": "r²SCAN+U (U = 2.4 eV on Ni)", "program": "our DFT code", "known_error": "In our tests on 74 crystals, none a known magnet or with a U, 83 quadrupole couplings lay typically 10% from the measured ones, but small ones can be far off, and in four salts with nearly degenerate d orbitals Fe's Mössbauer splittings were mostly 1.6 to 3 times too large."}, "notes": ["The gradients are for atoms at rest. Vzz is the tensor's principal value of largest size. A coupling is the size of eQVzz/h, for the isotope's tabulated quadrupole moment Q (Stone, IAEA, INDC(NDS)-0833, 2021). A site's number counts its element's sites in the structure's order.", "The gradients are those of the magnetic state, whose order, uneven filling of the orbitals or slight distortion can give a site a gradient or an asymmetry that the structure's symmetry forbids. Where it makes a site's atoms differ, the largest is given. An NQR line leaves out the hyperfine field of that order, which would split it.", "The remaining notes are on the crystal's structure and ground state.", "In our tests on five chlorides and bromides, the gap in r²SCAN with a U was up to 1.5 eV too narrow. We have tested no fluoride, whose gap may be several eV too narrow.", "r²SCAN+U can choose the wrong magnetic order, or give one to a crystal that really has none.", "With a U, an order of the d orbitals can distort a crystal far more than it really does."], "caution": "Some of these results are doubtful; see the notes after them.", "values": {"sites": {"Ni1": {"Vzz_1e21_V_per_m2": -10.1, "asymmetry": 0.34, "Vzz_axis": "at 67° to its shortest bond (to F)", "isotope": "61Ni", "quadrupole_coupling_size_MHz": 39.7, "highest_NQR_line_MHz": 20.2}, "Ni2": {"Vzz_1e21_V_per_m2": -8.57, "asymmetry": 0.35, "Vzz_axis": "towards a neighbouring F", "isotope": "61Ni", "quadrupole_coupling_size_MHz": 33.6, "highest_NQR_line_MHz": 17.1}, "F1": {"Vzz_1e21_V_per_m2": 20.1, "asymmetry": 0.46}, "F2": {"Vzz_1e21_V_per_m2": 19.1, "asymmetry": 0.46}, "F3": {"Vzz_1e21_V_per_m2": 17.4, "asymmetry": 0.55}, "F4": {"Vzz_1e21_V_per_m2": 20.0, "asymmetry": 0.36}, "F5": {"Vzz_1e21_V_per_m2": 21.8, "asymmetry": 0.27}}}, "structure": {"cell": {"a": 8.182, "b": 4.883, "c": 6.74, "beta": 91.91}, "sites": [["Ni", "2a", 0, 0, 0], ["Ni", "4c", 0.163, 0.4871, 0.3398], ["F", "2b", 0, 0.614, 0.5], ["F", "4c", 0.0116, 0.313, 0.1827], ["F", "4c", 0.1312, 0.8163, 0.1802], ["F", "4c", 0.1816, 0.8819, 0.8275], ["F", "4c", 0.1863, 0.1543, 0.5034]], "relaxed_in": "r²SCAN+U (U = 2.4 eV on Ni)", "starting_structure": "a calculated one from the Open Quantum Materials Database"}, "ground_state": {"method": "r²SCAN+U", "program": "our DFT code", "energy_above_hull_meV_per_atom": 76, "magnetic_order": "ferrimagnetic"}, "notes_on_the_results": {"notes": ["By Löwdin's projections, Ni1's d orbitals hold 7.80 electrons, and dxy + dx²−y² − (dxz + dyz)/2 − dz² is −0.25, with z along the axis of Vzz; Ni2's d orbitals hold 7.93 electrons, and dxy + dx²−y² − (dxz + dyz)/2 − dz² is −0.32, with z along the axis of Vzz. These counts move charge from anions to cations, so they compare only between sites with like neighbours, and to about 0.03 electron. A positive imbalance makes Vzz more positive, but uneven p orbitals, which aren't counted, often outweigh it.", "The gradient at Ni1 and Ni2 is less sure than the known error says. In our repeats of gradients over 0.3 × 10²¹ V/m² that passed our other checks, our DFT code's and VASP's sizes differed by over a quarter at 17 of 48 sites of Ni and 12 of 44 of Ir, against 4% of all others.", "The remaining notes are on the crystal's structure and ground state.", "The crystal's relaxation began in space group P321 with 12 atoms in the primitive cell, and didn't keep that symmetry.", "The crystal lies 76 meV per atom above another structure of this formula, one from the Materials Project in space group R-3.", "Against the structure on which the magnetic orders were first compared, the lowest one's relaxation strains the crystal by up to 2.8% and shifts atoms by up to 0.13 Å.", "The electrons with a U may settle in several states, and this is the lowest that a search found in this cell."]}, "run_times": {"this_property": ["Our DFT code, r²SCAN+U single point with electric field gradients (24 atoms, 144 k-points, spin-polarised): 2.2 min on 16 vCPUs (Intel Xeon).", "Our DFT code, r²SCAN+U single point (24 atoms, 144 k-points, spin-polarised): 3.4 min on 16 vCPUs (Intel Xeon).", "Together these used 90 vCPU-minutes."]}}